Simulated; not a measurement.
{"formula": "ZnMnGa4Se8", "space_group": "P-4", "property": "relaxed structure and formation energy", "method": {"name": "r²SCAN+rVV10", "program": "dft", "known_error": "On compounds with a large volume per atom in our tests, it missed measured formation enthalpies by 0.06 eV per atom and volumes by 1.7% on average. Its competing phases and elements may have used any of our builds. Put on one zero, their energies agreed within 0.13 meV per atom in nine of ten, but about one magnetic run in fifty ended in another state."}, "notes": ["A learned potential took the relaxation's first steps, and DFT finished it. No distortion of lower symmetry was looked for, except any that an order of spins or orbitals brings, so the crystal may be unstable against one.", "The hull is built from a list of measured and predicted phases of these elements, in the same method. Most of those were relaxed by a learned potential and then loosely by DFT, which in a few left the potential's cell as it was.", "In our tests the cohesive energies of 22 transition metals missed by 0.4 eV per atom on average, and a compound carries its elements' errors in proportion.", "A label such as Ga1 counts that element's sites, in the structure's order.", "The relaxed crystal is itself among the listed phases, one from the Materials Project.", "Its gap is called direct or indirect in the zone of the magnetic cell, which is twice as large as the crystal's primitive cell and folds its bands.", "Without a U, the gap in r²SCAN+rVV10 of a compound with moments on an open d shell can be several times too narrow.", "r²SCAN+rVV10 can choose the wrong magnetic order, or give one to a crystal that really has none."], "values": {"formation_energy_eV_per_atom": -0.765, "energy_above_hull_meV_per_atom": 1, "cohesive_energy_eV_per_atom": 3.54, "band_gap_eV": 2.0, "gap_is_direct": true, "least_direct_gap_eV": 2.0, "density_g_per_cm3": 5.06, "volume_Å3_per_atom": 24.15, "magnetic_order": "antiferromagnetic", "kind_of_order_is_decided_in_this_method": true, "net_moment_μB_per_formula_unit": 0.0, "dimensions_of_bonding": 3, "is_polar": false, "nearest_neighbours_Å": {"Ga–Se": 2.41, "Zn–Se": 2.47, "Mn–Se": 2.52}, "neighbours": {"Zn": "4 Se at 2.47 Å [ZnSe₄ tetrahedron]", "Mn": "4 Se at 2.52 Å [MnSe₄ tetrahedron]", "Ga1, Ga2 and Ga3": "4 Se at 2.41 to 2.42 Å [GaSe₄ tetrahedron, angles 105 to 118°]", "Se1": "2 Ga at 2.41 and 2.42 Å and 1 Mn at 2.52 Å", "Se2": "2 Ga at 2.42 Å and 1 Zn at 2.47 Å"}, "shortest_distances_of_other_pairs_Å": {"Zn–Ga": 3.87, "Ga–Ga": 3.87, "Mn–Ga": 3.91}, "lowest_mixture_of_other_formulas": [{"formula": "MnGa2Se4", "space_group": "I-4", "share_of_atoms": 0.5, "formation_energy_eV_per_atom": -0.77, "structure_is_from": "the Materials Project"}, {"formula": "ZnGa2Se4", "space_group": "I-4", "share_of_atoms": 0.5, "formation_energy_eV_per_atom": -0.76, "structure_is_from": "the Materials Project"}], "energy_above_that_mixture_meV_per_atom": 1}, "structure": {"cell": {"a": 5.584, "c": 10.842}, "sites": [["Zn", "1a", 0, 0, 0], ["Mn", "1d", 0.5, 0.5, 0.5], ["Ga", "1b", 0, 0, 0.5], ["Ga", "1c", 0.5, 0.5, 0], ["Ga", "2g", 0, 0.5, 0.2478], ["Se", "4h", 0.2309, 0.2527, 0.6359], ["Se", "4h", 0.2423, 0.7345, 0.8678]], "relaxed_in": "r²SCAN+rVV10", "before_relaxation": {"source": "a calculated one from the Materials Project", "space_group": "P-4", "cell": {"a": 5.651, "c": 11.068}, "sites": [["Zn", "1a", 0, 0, 0], ["Mn", "1d", 0.5, 0.5, 0.5], ["Ga", "1b", 0, 0, 0.5], ["Ga", "1c", 0.5, 0.5, 0], ["Ga", "2g", 0, 0.5, 0.2493], ["Se", "4h", 0.2331, 0.2563, 0.634], ["Se", "4h", 0.2412, 0.7347, 0.8671]]}}, "notes_on_the_results": {"notes": ["Through its 4 Se, Zn shares corners with 8 Ga. Through its 4 Se, Mn shares corners with 8 Ga. Through its 4 Se, Ga1 shares corners with 4 Mn and 4 Ga (Ga–Se–Ga 108°). Through its 4 Se, Ga2 shares corners with 4 Zn and 4 Ga (Ga–Se–Ga 107°). Through its 4 Se, Ga3 shares corners with 2 Zn, 2 Mn and 4 Ga (Ga–Se–Ga 107 to 108°).", "The formation energy is relative to hcp Zn, antiferromagnetic δ-Mn (lower in r²SCAN+rVV10 than its usual form), α-Ga and trigonal Se.", "Another structure of this formula, one from the Materials Project in space group C2, lies 1 meV per atom above the crystal, which counts as a tie, and has nearly the same volume."]}, "run_times": {"relaxation_and_ground_state": ["The learned potential PET-OMat, first guess at the structure, which DFT may not use (14 atoms): 9 s on 4 vCPUs (Intel Xeon).", "r²SCAN+rVV10 single point, 6 runs (spin-polarised): from 23 s (14 atoms, 32 k-points, light settings) to 68 s (14 atoms, 128 k-points) on 4 vCPUs, summing to 3.8 min.", "r²SCAN+rVV10 single point, 4 runs (28 atoms, spin-polarised): from 12 s (16 k-points, light settings) to 57 s (64 k-points) on 16 vCPUs (AMD EPYC), summing to 1.7 min.", "r²SCAN+rVV10 relaxation (14 atoms, 36 k-points, spin-polarised, 5 steps): 17 s on 16 vCPUs (AMD EPYC).", "r²SCAN+rVV10 single point with band energies, 2 runs (28 atoms, 64 k-points, spin-polarised): 74 s (bands at 5 k-points) and 2.3 min (bands at 50 k-points) on 16 vCPUs (AMD EPYC).", "Together these used 1.7 vCPU-hours."]}}